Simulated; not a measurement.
{"formula": "BaCe2O4", "space_group": "Pnma", "property": "electric field gradients and quadrupole couplings", "method": {"name": "r²SCAN+U (U = 1 eV on Ce)", "program": "dft", "known_error": "In our tests on 74 crystals, none a known magnet or with a U, 83 quadrupole couplings lay typically 10% from the measured ones, but small ones can be far off, and in four salts with nearly degenerate d orbitals Fe's Mössbauer splittings were mostly 1.6 to 3 times too large."}, "notes": ["The gradients are for atoms at rest. Vzz is the tensor's principal value of largest size. A coupling is the size of eQVzz/h, for the isotope's tabulated quadrupole moment Q (Stone, IAEA, INDC(NDS)-0833, 2021). A site's number counts its element's sites in the structure's order.", "Spin–orbit coupling is left out, which can move the gradients at and beside Ce. In our tests it moved some heavy elements' by next to nothing, and Bi's in Bi₂Se₃ by over half.", "The gradients are those of the magnetic state, whose order, uneven filling of the orbitals or slight distortion can give a site a gradient or an asymmetry that the structure's symmetry forbids. Where it makes a site's atoms differ, the largest is given. An NQR line leaves out the hyperfine field of that order, which would split it.", "The remaining notes are on the crystal's structure and ground state.", "In our tests on UO₂, CeO₂ and CeF₃, the gap in r²SCAN+U was about 1 to 3 eV too narrow (against the measured gaps in Chen and Kaltsoyannis, J. Phys. Chem. C 126, 11426, 2022; Lukens et al., Chemical Science, 2023; and Itoh et al., Journal of Luminescence, 2009).", "r²SCAN+U can choose the wrong magnetic order, or give one to a crystal that really has none."], "caution": "Some of these results are doubtful; see the notes after them.", "values": {"sites": {"Ba": {"Vzz_1e21_V_per_m2": -4.53, "asymmetry": 0.93, "isotope": "137Ba", "quadrupole_coupling_size_MHz": 25.9, "highest_NQR_line_MHz": 14.7}, "Ce1": {"Vzz_1e21_V_per_m2": null}, "Ce2": {"Vzz_1e21_V_per_m2": null}, "O1": {"Vzz_1e21_V_per_m2": -1.2, "asymmetry": 0.41, "Vzz_axis": "at 14° to its shortest bond (to Ce)", "isotope": "17O", "quadrupole_coupling_size_MHz": 0.744, "highest_NQR_line_MHz": 0.216}, "O2": {"Vzz_1e21_V_per_m2": 1.69, "asymmetry": 0.96, "Vzz_axis": "at 76° to its shortest bond (to Ce)", "isotope": "17O", "quadrupole_coupling_size_MHz": 1.04, "highest_NQR_line_MHz": 0.278}, "O3": {"Vzz_1e21_V_per_m2": -0.33, "asymmetry": 0.8, "Vzz_axis": "at 56° to its shortest bond (to Ce)", "isotope": "17O", "quadrupole_coupling_size_MHz": 0.205, "highest_NQR_line_MHz": 0.056}, "O4": {"Vzz_1e21_V_per_m2": 2.64, "asymmetry": 0.33, "Vzz_axis": "at 89° to its shortest bond (to Ce)", "isotope": "17O", "quadrupole_coupling_size_MHz": 1.64, "highest_NQR_line_MHz": 0.481}}}, "structure": {"cell": {"a": 10.675, "b": 3.645, "c": 12.57}, "sites": [["Ba", "4c", 0.249, 0.25, 0.1472], ["Ce", "4c", 0.0766, 0.25, 0.8878], ["Ce", "4c", 0.0795, 0.25, 0.3874], ["O", "4c", 0.0706, 0.25, 0.5765], ["O", "4c", 0.2878, 0.25, 0.8256], ["O", "4c", 0.3768, 0.25, 0.5181], ["O", "4c", 0.4857, 0.25, 0.2834]], "relaxed_in": "r²SCAN+U (U = 1 eV on Ce)", "starting_structure": "a calculated one from the Materials Project"}, "ground_state": {"method": "r²SCAN+U", "program": "dft", "energy_above_hull_meV_per_atom": 0, "magnetic_order": "ferromagnetic", "kind_of_order_is_decided_in_this_method": false}, "notes_on_the_results": {"notes": ["In 10²¹ V/m², Vzz comes out as +8.76 (asymmetry 0.74) at Ce1 and +12.7 (asymmetry 0.43) at Ce2. That isn't given as a value, since the f shell may be partly filled, and this calculation can't be relied on for which of its orbitals are filled.", "By Löwdin's projections, O1's p orbital along the axis of Vzz holds 1.66 electrons, and the two across it 1.64 each on average; O2's p orbital along the axis of Vzz holds 1.65 electrons, and the two across it 1.65 each on average; O4's p orbital along the axis of Vzz holds 1.63 electrons, and the two across it 1.65 each on average. These counts move charge from anions to cations, so they compare only between sites with like neighbours, and to about 0.03 electron. In our tests an imbalance of under 0.2 electron followed the gradient poorly.", "Where the asymmetry is near 1, Vzz's sign and axis say little.", "The remaining notes are on the crystal's structure and ground state.", "Learned potentials relaxed some other structures of this formula and put them higher, and DFT didn't calculate them, so one may still be lower.", "The magnetic order is undecided, since the lowest states are too close to rank with confidence.", "The gap depends on the order: in r²SCAN+U and on the same k-points, another state, with opposed spins and no net moment, has a gap that is 0.12 eV wider.", "The electrons with a U may settle in several states, and this is the lowest that a search found in this cell."]}, "run_times": {"this_property": ["r²SCAN+U single point with electric field gradients (28 atoms, 96 k-points, spin-polarised): 2.4 min on 16 vCPUs (AMD EPYC).", "r²SCAN+U single point (28 atoms, 96 k-points, spin-polarised): 2.1 min on 16 vCPUs (AMD EPYC).", "Together these used 71 vCPU-minutes."]}}